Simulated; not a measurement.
{"step": "CH3C(C)CH* + O* → CH2C(C)CH* + OH*", "face": "Ru(10-15)", "about": "Part of a network of reactions for the thermal atomic layer deposition of Ru on itself. The slab was cut from the crystal at rev-vdW-DF2's lattice (a = 2.711, c = 4.276 Å), and is 7.2 Å thick, with its lowest 50% of atoms held. It has narrow (0001) terraces, between steps of both close-packed sorts. In rev-vdW-DF2's tests of this slab with Cl, CO and an adatom, a finer k-mesh than the energies' moved an energy of adsorption by up to 0.01 eV (0.6%), a wider cell (where the site was the same) by 0.01 eV (0.6%), and more held layers by 0.13 eV (7.0%), where the percentages are of those energies' mean size.", "method": "Plane-wave PAW DFT in our DFT code. rev-vdW-DF2 made the structures and vibrations, from starts that learned potentials proposed, and r²SCAN+rVV10, optB88-vdW and RPBE are single points on those structures. optB88-vdW is close kin to rev-vdW-DF2, so their agreement shows little, and RPBE has no dispersion, so it binds large fragments too weakly. A star marks what is adsorbed. Each fragment is alone in its cell on a clean face, where a film that grows is crowded and rough. Energies are electronic, with no zero-point energy unless they say so. The slab is Ru80, with its lowest 40 atoms held, in a cell of 1.35 nm² by 25 Å, with a dipole correction. Its k-mesh is 2×2 shifted for structures and 3×3 for energies, which are extrapolated from a Gaussian smearing of 0.2 eV. Each energy had a search for lower electronic states. rev-vdW-DF2's also tested for a magnet, and the other methods have spin only where it found one. Wavenumbers are with the slab held still, so by the reduced mass the stretch of a bond to one of its atoms is too low, by up to about half where that atom is much the lighter. Reactants and products are each at their lowest found, and apart, from runs that aren't among those timed here. Atoms count as bonded within 1.22 times the sum of their covalent radii plus 0.1 Å, and hollows of different stacking aren't told apart.", "search": "The learned potential PET-MAD began 18 scans and 40 guesses with the bonds half made, and refined the lowest, which it also tried at 24 other places. Another learned potential climbed from 32 copies of the lowest tops. DFT tried 2 of the lowest paths, and a lower one may exist. Moves between sites and conformers are taken to be faster than the step. One calculator jumped between all these structures, which is the likely cause of any warning on its trajectory's energy.", "known_errors": ["Against 15 barriers of small molecules on Ru, Rh, Ir and NiAl, derived from measurements (three are those of functionals that match molecular beams, one of them RPBE), the mean absolute error was 0.41 eV (46% of the mean size) in rev-vdW-DF2, 0.50 (55%) in r²SCAN+rVV10, 0.35 (39%) in optB88-vdW and 0.16 (18%) in RPBE. On average rev-vdW-DF2 put the 7 from the gas 0.56 eV (77%) too low, the 5 splittings on the surface 0.29 eV (31%) too low and the 3 recombinations 0.28 eV (22%) too high. In rev-vdW-DF2, 29 differences between them of over 0.2 eV (0.87 on average) were 58% off, and 86% had the right sign. So rev-vdW-DF2 missed our pass mark (0.2 eV and 25%, with differences under 50% off and 85% right in sign). RPBE met it. Trends between faces are barely tested. No measured case had a halogen, a precursor or a large ligand, or was on Mo or a silicide.", "A random 162 steps were searched again on PET-MAD alone, about three times as hard and from another seed. In rev-vdW-DF2 its top was over 0.1 eV lower (about 14% of a typical barrier) in 24, and that much higher in 11. Only 10 of the lower ones were converged saddles that lead to the products, and those were at most 0.5 eV lower.", "As a test of the program alone, VASP made r²SCAN+rVV10 single points on the same structures for 1099 steps of smaller fragments without spin. Its barriers differed from our DFT code's by a mean 0.004 eV (0.6% of their mean size), and by at most 0.03."], "outcome": "The top is a saddle that was converged on DFT's forces, with a negative curvature along its mode. DFT relaxations from its two sides gave the structures before and after it. Those could stop at 0.05 eV/Å, so either may be a shelf and no true minimum.", "top_above_the_reactants_eV": {"rev-vdW-DF2": 1.47, "r²SCAN+rVV10": 1.53, "optB88-vdW": 1.49, "RPBE": 1.6, "range": "0.13 eV, 9% of their mean size (0.06 eV without RPBE)"}, "reaction_energy_eV": {"rev-vdW-DF2": 0.65, "r²SCAN+rVV10": 0.63, "optB88-vdW": 0.7, "RPBE": 0.73, "range": "0.10 eV, 15% of their mean size (0.07 eV without RPBE)", "signs": "agree"}, "rates": {"about": "By transition-state theory, at kT/h over the highest in free energy of the top and the two sides, with no tunnelling, diffusion or count of equivalent paths. Where two fragments meet, a constant is per site, and is to be multiplied by both coverages. The adsorbate's atoms vibrate harmonically on a rigid slab, with imaginary modes and those under 50 cm⁻¹ raised to that, which understates the entropy of what is loosely bound.", "°C": [200, 300, 400], "forward": {"rev-vdW-DF2_zero_point_change_to_the_top_eV": -0.14, "rev-vdW-DF2_prefactor_over_the_top_at_300_°C_per_s": "1.5e+12", "log10_rate_constant_per_s": {"rev-vdW-DF2": [-2.0, 0.5, 2.3], "r²SCAN+rVV10": [-2.7, -0.1, 1.8], "optB88-vdW": [-2.3, 0.3, 2.1], "RPBE": [-3.4, -0.7, 1.2], "range": [1.4, 1.2, 1.1], "range_without_RPBE": [0.7, 0.6, 0.5]}}, "backward": {"rev-vdW-DF2_zero_point_change_to_the_top_eV": -0.11, "rev-vdW-DF2_prefactor_over_the_top_at_300_°C_per_s": "2.7e+12", "log10_rate_constant_per_s": {"rev-vdW-DF2": [4.9, 6.2, 7.1], "r²SCAN+rVV10": [4.0, 5.5, 6.5], "optB88-vdW": [5.2, 6.4, 7.3], "RPBE": [4.4, 5.8, 6.8], "range": [1.2, 0.9, 0.8], "range_without_RPBE": [1.2, 0.9, 0.8]}}}, "in_rev-vdW-DF2": {"apart": {"CH3C(C)CH*": "C to 3 Ru; C to 2 Ru", "O*": "O to 2 Ru", "CH2C(C)CH*": "C to 3 Ru; C to 1 Ru (×2); C to 2 Ru", "OH*": "O to 2 Ru"}, "along_the_path": {"before": {"eV_against_the_top_on_the_structures_mesh": -1.05, "parting_C5–H8_Å": 1.1, "forming_H8–O9_Å": 2.73, "bonded": "C to 3 Ru; C to 1 Ru; C to 2 Ru; O to 2 Ru"}, "top": {"eV_against_the_top_on_the_structures_mesh": 0.0, "parting_C5–H8_Å": 1.48, "forming_H8–O9_Å": 1.18, "bonded": "C to 3 Ru; C to 2 Ru; O to 2 Ru"}, "after": {"eV_against_the_top_on_the_structures_mesh": -0.37, "parting_C5–H8_Å": 3.04, "forming_H8–O9_Å": 0.98, "bonded": "C to 3 Ru; C to 2 Ru; O to 2 Ru"}}, "at_the_top": {"bonds_to_the_slab_Å": {"C1–Ru(s)": [1.98, 2.05, 2.06], "C3–Ru(s)": [2.01, 2.21], "O9–Ru(s)": [1.97, 2.04]}, "own_bonds_Å": {"C1–C2": 1.46, "C2–C3": 1.44, "C3–H4": 1.1, "C2–C5": 1.42, "C5–H6": 1.09, "C5–H7": 1.09, "H8–O9": 1.18}, "bader_charge_e": -1.41, "bader_charges_e": {"C1": -0.5, "C2": 0.01, "C3": -0.34, "H4": 0.04, "C5": -0.16, "H6": 0.04, "H7": 0.03, "H8": 0.43, "O9": -0.95}, "work_function_eV": {"clean": 4.87, "with_it": 4.81}, "d_band_centre_of_the_bonded_atoms_when_clean_eV": -1.43, "largest_move_of_a_slab_atom_Å": 0.19, "wavenumbers_cm-1": "1288i 143 183 264 295 322 376 392 409 561 582 588 614 622 738 914 942 981 1080 1146 1250 1284 1345 1436 2955 3003 3093", "structure_Å": "C1 0.00 0.00 -0.01; C2 0.69 -0.21 1.25; C3 1.95 0.49 1.35; H4 2.39 0.56 2.36; C5 0.33 -1.21 2.19; H6 0.69 -1.08 3.22; H7 -0.64 -1.70 2.07; H8 1.41 -2.13 1.75; O9 2.44 -2.44 1.28; Ru(s) 0.61 -1.28 -1.49; Ru(s) 0.31 1.47 -1.42; Ru(s) -1.87 -0.16 -0.65; Ru(s) 2.95 -0.94 -0.01; Ru(s) 2.65 1.67 -0.11; Ru(s) 3.11 -3.69 -0.08"}}, "run_times": ["a search for a fragment's poses with the learned potential PET-MAD (88 atoms): 488 s on 16 vCPUs (Intel Xeon).", "a search for a step's saddles with the learned potential PET-MAD (89 atoms): 972 s on 16 vCPUs (AMD EPYC).", "rev-vdW-DF2 search for a saddle and its ends in our DFT code, with the learned potential PET-MAD choosing the steps (89 atoms): 1,085 s on 16 vCPUs (Intel Xeon).", "rev-vdW-DF2 relaxation of a slab in our DFT code (80 atoms): 45 s on 16 vCPUs (AMD EPYC).", "rev-vdW-DF2 single point on a slab in our DFT code, with a search for lower electronic states, 3 runs (80 to 89 atoms): 31 to 496 s each on 16 vCPUs (AMD EPYC).", "r²SCAN+rVV10 single point on a slab in our DFT code, with a search for lower electronic states, 2 runs (80 to 89 atoms): 170 to 358 s each on 16 vCPUs (AMD EPYC, Intel Xeon).", "optB88-vdW single point on a slab in our DFT code, with a search for lower electronic states, 2 runs (80 to 89 atoms): 45 to 103 s each on 16 vCPUs (AMD EPYC, Intel Xeon).", "RPBE single point on a slab in our DFT code, with a search for lower electronic states, 2 runs (80 to 89 atoms): 39 to 85 s each on 16 vCPUs (AMD EPYC, Intel Xeon).", "searches for saddles and their ends with a learned potential, and not DFT (89 atoms): 18 s on one shared H100.", "rev-vdW-DF2 force constants of an adsorbate by finite differences in our DFT code, 2 runs (89 atoms): 1,678 to 2,794 s each on 16 vCPUs (Intel Xeon)."]}